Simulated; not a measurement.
{"formula": "Cu2InAlSe4", "space_group": "I-4", "property": "point defect", "of": {"defect": "Mg on Al's site"}, "method": {"name": "HSE06 supercell at one k-point, with the atoms held where r²SCAN left them after a search in PBEsol, and corrected for its size", "program": "VASP 6.6.1, with our DFT code for the band gap and the permittivities, and pydefect 0.10.1 for the correction"}, "notes": ["Charges from +1 to −1 were calculated, in a supercell of 48 atoms whose images lie 10.7 Å apart. There, at one mean-value k-point, away from Γ, VASP relaxed seven defect structures with PBEsol, and then, with r²SCAN, the best at each charge that the defect held. A relaxation stops, often at its first step in the second functional, once it is predicted to gain under 4 meV more in the first or 8 meV in the second, and that gain is counted. One that runs out of steps may have up to 50 meV left. The size correction (after Kumagai and Oba) uses a static permittivity of 10.8 to 11.3 by axis.", "Only the nearest neighbours are listed, so longer bonds may be left out.", "The remaining notes are on the crystal's structure and ground state.", "r²SCAN puts Cu's and Ag's filled d levels too high, so such a compound's gap is typically 0.6 to 1.1 eV too narrow, and can close."], "caution": "Some of these results are doubtful; see the notes after them.", "structure": {"cell": {"a": 5.697, "c": 11.364}, "sites": [["Cu", "2a", 0, 0, 0], ["Cu", "2c", 0, 0.5, 0.25], ["In", "2b", 0, 0, 0.5], ["Al", "2d", 0, 0.5, 0.75], ["Se", "8g", 0.2337, 0.2368, 0.8681]], "relaxed_in": "r²SCAN", "starting_structure": "a calculated one from the Materials Project"}, "values": {"host_band_gap_eV": 1.47, "stable_charges": [0, -1], "transition_levels": [{"charges": "0/-1", "above_valence_band_eV": null, "below_conduction_band_eV": null}]}, "ground_state": {"method": "r²SCAN", "program": "our DFT code", "energy_above_hull_meV_per_atom": 4, "magnetic_order": "none"}, "notes_on_the_results": {"notes": ["VASP then ran HSE06 on two of the defect's structures and on the perfect cell, with the atoms held. Those are the states that were stable in r²SCAN or might become so, and the hybrid hasn't tested any other charge. The valence-band top is the perfect cell's highest level, moved by r²SCAN's step from its k-point to the true top, and the gap of 1.5 eV is HSE06's by our DFT code.", "A carrier is widely spread in the hybrid. In so small a cell its exchange with itself and the size correction then make its level too deep, so that isn't settled. In our tests such acceptors came out 0.15 to 0.35 eV deeper than measured.", "As the Fermi level rises through the gap, the defect's charge goes from 0 to −1. (0/−1) isn't settled, and came out 0.25 eV above the valence-band top and 1.21 eV below the conduction-band bottom. No positive state was found to be stable in the gap.", "Counting from the valence-band top, the study from r²SCAN's energies, in the same gap, has (0/−1) at 0.13 eV.", "At a charge of −1, it has 4 Se at 2.53 Å, where Al had 4 Se at 2.41 Å. At a charge of 0, with one unpaired electron, it has 4 Se at 2.54 Å, where Al had 4 Se at 2.41 Å.", "At a charge of 0 a carrier has a wide orbital, which in so small a cell gains up to 0.12 eV too much by exchange with itself, so it may be bound that much less."], "on_the_method": {"known_error": "Only two deep acceptors' levels were checked, which were 0.06 and 0.13 eV deeper than measured."}}, "run_times": {"this_property": ["Our DFT code, r²SCAN single point (8 atoms, 4×4×4 k-mesh): 9 s on 4 vCPUs (Intel Xeon Platinum 8488C).", "Our DFT code, HSE06 single point (8 atoms, 75 k-points): 30 s on 16 vCPUs (Intel Xeon).", "Our DFT code, r²SCAN single point with band energies (8 atoms, 5×5×5 k-mesh, bands at 4 k-points): 11 s on 4 vCPUs (Intel Xeon 6975P-C).", "Our DFT code, r²SCAN DFPT Γ-point phonons, permittivity and Born charges with their ground state (8 atoms, 200 k-points, further k-points of its own for the field's response): 2.2 min on 16 vCPUs (AMD EPYC).", "pydefect, finite-size charge corrections, 7 runs: 1 to 2 s each on 4 vCPUs (AMD EPYC), summing to 13 s.", "Its runs, timed or not, include those on the perfect crystal, and the semilocal search for the defect's structures."]}}